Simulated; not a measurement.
{"formula": "Ca2BiO4", "space_group": "Fd-3m", "property": "electric field gradients and quadrupole couplings", "method": {"name": "r²SCAN", "program": "dft", "known_error": "In our tests on 74 crystals, none a known magnet or with a U, 83 quadrupole couplings lay typically 10% from the measured ones, but small ones can be far off, and in four salts with nearly degenerate d orbitals Fe's Mössbauer splittings were mostly 1.6 to 3 times too large."}, "notes": ["The gradients are for atoms at rest. Vzz is the tensor's principal value of largest size. A coupling is the size of eQVzz/h, for the isotope's tabulated quadrupole moment Q (Stone, IAEA, INDC(NDS)-0833, 2021).", "Spin–orbit coupling is left out, which can move the gradients at and beside Bi. In our tests it moved some heavy elements' by next to nothing, and Bi's in Bi₂Se₃ by over half.", "The gradients are those of the magnetic state, whose order, uneven filling of the orbitals or slight distortion can give a site a gradient or an asymmetry that the structure's symmetry forbids. Where it makes a site's atoms differ, the largest is given. An NQR line leaves out the hyperfine field of that order, which would split it.", "The remaining notes are on the crystal's structure and ground state.", "r²SCAN can choose the wrong magnetic order, or give one to a crystal that really has none."], "caution": "The crystal's structure or ground state is in some doubt; see the notes after the results.", "structure": {"origin_choice": 2, "cell": {"a": 9.554}, "sites": [["Ca", "16c", 0, 0, 0], ["Bi", "8b", 0.375, 0.375, 0.375], ["O", "32e", 0.2454, 0.2454, 0.2454]], "relaxed_in": "r²SCAN", "starting_structure": "a calculated one from the Open Quantum Materials Database"}, "values": {"sites": {"Ca": {"Vzz_1e21_V_per_m2": 1.28, "asymmetry": 0.0, "isotope": "43Ca", "quadrupole_coupling_size_MHz": 1.26, "highest_NQR_line_MHz": 0.27}, "Bi": {"Vzz_1e21_V_per_m2": null}, "O": {"Vzz_1e21_V_per_m2": 10.4, "asymmetry": 0.0, "Vzz_axis": "along ⟨111⟩ (towards a neighbouring Bi)", "isotope": "17O", "quadrupole_coupling_size_MHz": 6.47, "highest_NQR_line_MHz": 1.94}}}, "ground_state": {"method": "r²SCAN", "program": "dft", "energy_above_hull_meV_per_atom": 77, "magnetic_order": "antiferromagnetic"}, "notes_on_the_results": {"notes": ["In 10²¹ V/m², Vzz comes out as −0.09 (asymmetry 0.48) at Bi. That isn't given as a value, since this run lacks the harder PAW data that we use for that element.", "Among the atoms of O, Vzz lies along 4 different directions.", "By Löwdin's projections, O's p orbital along the axis of Vzz holds 1.47 electrons, and the two across it 1.77 each on average. These counts move charge from anions to cations, so they compare only between sites with like neighbours, and to about 0.03 electron. In our tests such counts followed large changes of a gradient, but not always those of about 10%.", "The remaining notes are on the crystal's structure and ground state.", "Another structure of this formula, one from Alexandria in space group Pbam, lies 35 meV per atom below the crystal.", "In r²SCAN, a gap as narrow as this crystal's is often half the real one, or less.", "By the formula's charges, its Bi has a partly filled s shell, so in the real crystal those ions may split into two valences, and have no moments. In our tests the lowest forms of BaBiO₃, SrBiO₃ and BiO₂ had two Bi sites and no moments."]}, "run_times": {"this_property": ["r²SCAN single point with electric field gradients (28 atoms, 216 k-points, spin-polarised): 37 s on 16 vCPUs (AMD EPYC).", "r²SCAN single point (28 atoms, 216 k-points, spin-polarised): 56 s on 16 vCPUs (AMD EPYC).", "Together these used 25 vCPU-minutes."]}}